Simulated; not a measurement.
{"formula": "KCuHfSe2S", "space_group": "Cmcm", "property": "spin–orbit splittings at the band edges", "method": {"name": "r²SCAN with spin–orbit coupling", "program": "dft", "known_error": "In our tests on 11 semiconductors with no atom heavier than tellurium, r²SCAN's split-off energies were typically 5% under the measured ones (in Carrier and Wei, arXiv:cond-mat/0403409), while its gaps are usually too narrow, and its spin splittings have had only one test against measurement (Sakano et al., arXiv:1205.3005)."}, "notes": ["The bands, and so the gap, were made self-consistent with spin–orbit coupling, with no atom moved.", "The crystal has an inversion, which with time reversal keeps every level twofold, so no band's spins are split.", "Coordinates of k are in the reciprocal axes of the conventional cell.", "The remaining notes are on the crystal's structure and ground state.", "r²SCAN puts Cu's and Ag's filled d levels too high, so such a compound's gap is typically 0.6 to 1.1 eV too narrow, and can close."], "structure": {"cell": {"a": 3.83, "b": 14.462, "c": 9.894}, "sites": [["K", "4c", 0, 0.2625, 0.25], ["Cu", "4c", 0, 0.5337, 0.25], ["Hf", "4a", 0, 0, 0], ["Se", "8f", 0, 0.3735, 0.5486], ["S", "4c", 0, 0.9434, 0.25]], "relaxed_in": "r²SCAN", "starting_structure": "a calculated one from the Open Quantum Materials Database"}, "values": {"r²SCAN_gap_without_the_coupling_eV": 0.76, "r²SCAN_gap_with_the_coupling_eV": 0.75, "valence_top_at": "Γ", "conduction_bottom_at": "zone-boundary point k = (0, 1, 0)", "valence_spin_splitting_meV": 0, "valence_spin_splitting_coefficient_α_eV_Å": 0, "conduction_spin_splitting_meV": 0, "conduction_spin_splitting_coefficient_α_eV_Å": 0}, "ground_state": {"method": "r²SCAN", "program": "dft", "energy_above_hull_meV_per_atom": 0, "magnetic_order": "none"}, "notes_on_the_results": {"notes": ["Without the coupling, neither edge is a threefold level that lies clear of the other bands, so no split-off energy is given."]}, "run_times": {"this_property": ["r²SCAN+SOC single point with band energies (12 atoms, 81 k-points, with a search for the band edges over many further k-points): 30 s on 16 vCPUs (Intel Xeon)."]}}